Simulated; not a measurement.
{"formula": "Y2GeSb", "space_group": "Cmcm", "property": "relaxed structure and formation energy", "method": {"name": "r²SCAN+rVV10", "program": "dft"}, "notes": ["A learned potential took the relaxation's first steps, and DFT finished it. No distortion of lower symmetry was looked for, except any that an order of spins or orbitals brings, so the crystal may be unstable against one.", "The values with spin–orbit coupling rest on a further run, with no atom moved. All the others leave it out.", "The hull is built from a list of measured and predicted phases of these elements, in the same method. Most of those were relaxed by a learned potential and then loosely by DFT, which in a few left the potential's cell as it was.", "In our tests the cohesive energies of 22 transition metals missed by 0.4 eV per atom on average, and a compound carries its elements' errors in proportion.", "The states at the Fermi level are averaged over about 0.1 eV.", "A label such as Y1 counts that element's sites, in the structure's order.", "Our list of phases has no other structure of this formula, so none was compared."], "structure": {"cell": {"a": 4.349, "b": 23.133, "c": 4.155}, "sites": [["Y", "4c", 0, 0.0604, 0.25], ["Y", "4c", 0, 0.3221, 0.25], ["Ge", "4c", 0, 0.4576, 0.25], ["Sb", "4c", 0, 0.1887, 0.25]], "relaxed_in": "r²SCAN+rVV10", "before_relaxation": {"source": "a calculated one from the Alexandria database", "space_group": "Cmcm", "cell": {"a": 4.381, "b": 23.229, "c": 4.171}, "sites": [["Y", "4c", 0, 0.0606, 0.25], ["Y", "4c", 0, 0.3227, 0.25], ["Ge", "4c", 0, 0.4579, 0.25], ["Sb", "4c", 0, 0.1894, 0.25]]}}, "values": {"formation_energy_eV_per_atom": -1.136, "energy_above_hull_meV_per_atom": 70, "cohesive_energy_eV_per_atom": 5.02, "band_gap_eV": 0.0, "states_at_fermi_level_per_eV_per_atom": 0.33, "unenhanced_sommerfeld_coefficient_mJ_per_K2_per_mol_of_atoms": 0.78, "density_g_per_cm3": 5.91, "volume_Å3_per_atom": 26.12, "magnetic_order": "none", "formation_energy_with_spin_orbit_eV_per_atom": -1.138, "band_gap_with_spin_orbit_eV": 0.0, "states_at_fermi_level_with_spin_orbit_per_eV_per_atom": 0.33, "dimensions_of_bonding": 3, "is_polar": false, "nearest_neighbours_Å": {"Ge–Ge": 2.86, "Y–Sb": 2.97}, "neighbours": {"Y1": "1 Sb at 2.97 Å, 6 Ge (4 at 3.04 and 2 at 3.22 Å) and 2 Y at 3.48 Å", "Y2": "5 Sb (4 at 3.02 and 1 at 3.09 Å) and 1 Ge at 3.13 Å", "Ge": "2 Ge at 2.86 Å and 7 Y (4 at 3.04, 1 at 3.13 and 2 at 3.22 Å)", "Sb": "6 Y (1 at 2.97, 4 at 3.02 and 1 at 3.09 Å) [octahedron, angles 85 to 95°]"}, "lowest_mixture_of_other_formulas": [{"formula": "YGe", "space_group": "Cmcm", "share_of_atoms": 0.5, "formation_energy_eV_per_atom": -1.006, "structure_is_from": "the Materials Project"}, {"formula": "YSb", "space_group": "Fm-3m", "share_of_atoms": 0.5, "formation_energy_eV_per_atom": -1.405, "structure_is_from": "the Materials Project"}], "energy_above_that_mixture_meV_per_atom": 70}, "notes_on_the_results": {"notes": ["The formation energy is relative to hcp Y (ferromagnetic in r²SCAN+rVV10, unlike the real metal; the moments lower that metal by about 40 meV per Y atom), diamond Ge and rhombohedral Sb.", "No lower state came from starting with parallel or opposed spins."], "on_the_method": {"known_error": "On compounds with a large volume per atom in our tests, it missed measured formation enthalpies by 0.06 eV per atom and volumes by 1.7% on average. Its competing phases and elements may have used any of our builds. Put on one zero, their energies agreed within 0.13 meV per atom in nine of ten, but about one magnetic run in fifty ended in another state."}}, "run_times": {"relaxation_and_ground_state": ["The learned potential PET-MAD, first guess at the structure, which DFT may not use (8 atoms): 12 s on 4 vCPUs (Intel Xeon).", "r²SCAN+rVV10 single point, 8 runs (8 atoms): from 10 s (144 k-points, light settings) to 28 s (144 k-points, spin-polarised, light settings) on 4 vCPUs (AMD EPYC), summing to 2.3 min.", "r²SCAN+rVV10 single point, 5 runs: from 9 s (8 atoms, 480 k-points) to 21 s (16 atoms, 135 k-points, spin-polarised, light settings) on 16 vCPUs (AMD EPYC), summing to 76 s.", "r²SCAN+rVV10 relaxation (8 atoms, 243 k-points, 6 steps): 11 s on 16 vCPUs (AMD EPYC).", "r²SCAN+rVV10 single point with band energies (8 atoms, 224 k-points, bands at 214 k-points): 8 s on 16 vCPUs (AMD EPYC).", "r²SCAN+rVV10 single point with density of states (8 atoms, 100 k-points, 800-point k-mesh for the density of states): 10 s on 16 vCPUs (AMD EPYC).", "r²SCAN+rVV10+SOC single point with density of states (8 atoms, 100 k-points, 800-point k-mesh for the density of states): 24 s on 16 vCPUs (AMD EPYC).", "Together these used 45 vCPU-minutes."]}}